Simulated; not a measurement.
{"formula": "Fe3Ge2", "space_group": "R-3m", "property": "plasma frequency and Fermi velocity", "method": {"name": "r²SCAN", "program": "The DFT code and BoltzTraP2 26.3.1", "known_error": "In our tests on 28 metals, its plasma frequencies missed the measured ones by 13% in the median and were mostly too high, most of all in the magnets Fe and FeSn, at 1.7 and 2.6 times the measured."}, "notes": ["BoltzTraP2 interpolated the bands from 256 irreducible k-points. The sums over the Fermi surface are at 300 K, without spin–orbit coupling. The plasma frequency is Drude's, unscreened. All electrons are taken to have one mean free path λ, which isn't calculated. Correlations that make electrons heavier are left out.", "These are the figures of the magnetic order that is given, and can change much with that order.", "The remaining notes are on the crystal's structure and ground state.", "r²SCAN puts the magnetic metals Cr, Fe and Co too low in energy beside many of their compounds, so one that has been made can seem unstable, most of all where that element is among its competing phases.", "r²SCAN can give a metal moments that are too large, or that the real one lacks, and can choose the wrong order."], "structure": {"cell": {"a": 5.009, "c": 19.053}, "sites": [["Fe", "18h", 0.1649, 0.8351, 0.4398], ["Ge", "6c", 0, 0, 0.1153], ["Ge", "6c", 0, 0, 0.3325]], "relaxed_in": "r²SCAN", "starting_structure": "a guess, made by putting other elements into another crystal's structure, and relaxing or resizing it with learned potentials"}, "values": {"plasma_frequency_eV": 2.2, "rms_fermi_velocity_1e5_m_per_s": 2.22, "resistivity_times_mean_free_path_1e-16_ohm_m2": 24.3, "lowest_plasma_frequency_eV": 1.36, "highest_plasma_frequency_eV": 2.52, "resistivity_times_mean_free_path_along_best_axis_1e-16_ohm_m2": 19.3, "resistivity_times_mean_free_path_along_worst_axis_1e-16_ohm_m2": 51.3}, "ground_state": {"method": "r²SCAN", "program": "dft", "energy_above_hull_meV_per_atom": 24, "magnetic_order": "antiferromagnetic"}, "notes_on_the_results": {"notes": ["The plasma frequency is 2.52 eV in the ab plane and 1.36 along c, with a root mean square of 2.20. On their own k-mesh, these sums have 0.52 states per eV and atom at the Fermi level.", "The resistivity times λ is 19.3 × 10⁻¹⁶ Ω m² in the ab plane and 51.3 along c, with a harmonic mean of 24.3."]}, "run_times": {"this_property": ["r²SCAN single point with band energies, 5 runs (20 atoms, 400 k-points, spin-polarised): from 28 s (bands at 42 k-points) to 77 s (bands at 320 k-points) on 16 vCPUs (AMD EPYC), summing to 4.4 min.", "BoltzTraP2, band interpolation and Boltzmann transport, 3 runs (20 atoms, 14 bands): from 4 s (42 irreducible k-points) to 6 s (256 irreducible k-points) on 4 vCPUs (AMD EPYC), summing to 14 s.", "Together these used 71 vCPU-minutes."]}}